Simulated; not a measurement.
{"formula": "CaSnO2S", "space_group": "P4mm", "property": "surface energy and band edges", "of": {"face": "(0 0 1)", "terminations": ["half a plane of Ca, with 2 O at 1.41 Å beneath it as cut", "half a plane of Ca, with S at 1.28 Å beneath it as cut"]}, "method": {"name": "r²SCAN on a slab", "program": "dft"}, "notes": ["The cut leaves half of one plane on each side, and a face that ends in a whole plane can have very different values.", "The cut breaks 13.6 Ca–O (2.38 Å) and 13.6 Ca–S (3.00 Å) bonds per nm², for the two new faces together.", "The slab's two sides differ, so its energy and stress are their means, and any pair of numbers is in the order of the terminations.", "The slab is bare and stoichiometric. A learned potential (PET-OMat) chose its cut.", "The values leave out spin–orbit coupling.", "The remaining notes are on the crystal's structure and ground state.", "The gap in r²SCAN is typically 20 to 30% too narrow, by our tests."], "caution": "Some of these results are doubtful; see the notes after them.", "structure": {"cell": {"a": 3.842, "c": 5.791}, "sites": [["Ca", "1a", 0, 0, 0], ["Sn", "1b", 0.5, 0.5, 0.3708], ["O", "2c", 0.5, 0, 0.2438], ["S", "1b", 0.5, 0.5, 0.7784]], "relaxed_in": "r²SCAN", "starting_structure": "a calculated one from the Open Quantum Materials Database", "slab": {"atoms": 40, "thickness_A": 23.2, "surface_cell": {"a": 5.43, "b": 5.43, "gamma": 90.0}}}, "values": {"mean_surface_energy_J_per_m2": null, "ionisation_energy_eV": null, "electron_affinity_eV": null}, "ground_state": {"method": "r²SCAN", "program": "dft", "energy_above_hull_meV_per_atom": 22, "magnetic_order": "none"}, "notes_on_the_results": {"notes": ["Those differ slightly, which adds to the error of any difference between the runs, and can by itself fail a check.", "As cut, the slab has an electric field inside, from a polar cut or from charge that passes between its sides, and it wasn't relaxed. Another termination of this face needn't have one. Such a field tilts a slab's levels, and makes its energy depend on its thickness. So its figures are unreliable, and none is given as a value."], "on_the_method": {"known_error": "None applies, since it gives no value."}}, "run_times": {"this_property": ["The learned potential PET-OMat, first guess at the structure, which DFT may not use (5 atoms): 11 s on 4 vCPUs (AMD EPYC).", "The learned potential PET-OMat, screening and relaxations of candidate slabs, 5 runs (at most 128 atoms): from 44 s (1 face) to 3.9 min (12 faces) on 16 vCPUs, summing to 7.8 min.", "r²SCAN single point, 17 runs: from 9 s (10 atoms, 1,200 k-points) to 2.0 min (45 atoms, 75 k-points, cell with vacuum) on 16 vCPUs, summing to 13 min.", "r²SCAN single point, 13 runs: from 8 s (10 atoms, 80 k-points) to 2.1 min (40 atoms, 16 k-points, cell with vacuum) on 4 vCPUs (Intel Xeon), summing to 8.3 min.", "r²SCAN relaxation in a fixed cell, 6 runs (cell with vacuum): from 14 s (20 atoms, 15 k-points, 6 steps) to 67 s (60 atoms, 12 k-points, 7 steps) on 16 vCPUs, summing to 3.4 min.", "r²SCAN single point with band energies, 3 runs (cell with vacuum): from 35 s (30 atoms, 40 k-points, bands at 33 k-points) to 3.4 min (80 atoms, 8 k-points, bands at 18 k-points) on 16 vCPUs, summing to 4.9 min.", "r²SCAN single point with band energies, 2 runs (5 atoms, bands at 1 k-point): 10 s (108 k-points) and 12 s (245 k-points) on 4 vCPUs (Intel Xeon).", "HSE06 single point with band energies (5 atoms, 245 k-points, bands at 3 k-points): 10 s on 16 vCPUs (AMD EPYC).", "HSE06 single point, 3 runs (cell with vacuum): from 54 s (20 atoms, 15 k-points) to 5.2 min (60 atoms, 6 k-points) on 16 vCPUs (Intel Xeon), summing to 8.7 min.", "r²SCAN single point (40 atoms, 16 k-points, cell with vacuum): 3.2 min on 4 vCPUs (Intel Xeon).", "r²SCAN single point (40 atoms, 100 k-points, cell with vacuum): 54 s on 16 vCPUs (AMD EPYC).", "Together these used 11 vCPU-hours.", "These runs were for 8 cuts of its faces together."]}}